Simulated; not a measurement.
{"formula": "Rb2SnTe5", "space_group": "I4/mcm", "property": "refractive index and optical absorption", "method": {"name": "r²SCAN+rVV10 by independent particles, moved to HSE06's gap, without excitons, local fields, phonons or spin–orbit coupling", "program": "dft", "known_error": "In our tests on 54 crystals with direct gaps over 1.2 eV, it missed the refractive index measured below the gap by 3% on average, while Abbe numbers were about a quarter too high, and absorption near the edge was often only half the measured."}, "notes": ["Local fields, which are strong in a molecule or a molecular ion, would lower the index most along its bonds, and can halve the birefringence. If p, d or f levels of Te form a band edge, spin–orbit coupling mixes them, which can brighten a weak or forbidden transition, though not one that parity forbids.", "The onsets share the error of HSE06's gap. In our tests on 150 semiconductors to which it gave 1 to 4 eV, HSE06 missed the measured gap by 0.3 eV on average, and was up to about 1 eV too narrow in ionic ones.", "Coordinates of k are in the reciprocal axes of the conventional cell.", "The remaining notes are on the crystal's structure and ground state.", "Without spin–orbit coupling, a narrow gap in r²SCAN+rVV10 of a compound of Sb, Te, Hg or Tl can be too wide as well as too narrow."], "caution": "Some of these results are doubtful; see the notes after them.", "values": {"refractive_index_at_long_wavelengths": 3.53, "electronic_permittivity": 12.4, "refractive_index_at_589_nm": 2.81, "refractive_index_at_589_nm_by_polarisation": {"across c": 2.6, "along c": 3.24}, "birefringence_at_long_wavelengths": 1.044, "birefringence_at_589_nm": 0.642, "abbe_number": null, "onset_of_direct_absorption_at_1_per_μm_eV": 1.29, "onset_above_band_gap_eV": 0.2, "onset_of_direct_absorption_at_10_per_μm_eV": 1.46, "direct_absorption_at_589_nm_per_μm": 40, "efficiency_of_an_ideal_solar_cell_0.5_μm_thick_by_direct_absorption_percent": 26.8}, "structure": {"cell": {"a": 8.676, "c": 15.517}, "sites": [["Rb", "4a", 0, 0, 0.25], ["Rb", "4c", 0, 0, 0], ["Sn", "4b", 0, 0.5, 0.25], ["Te", "4d", 0, 0.5, 0], ["Te", "16l", 0.1769, 0.6769, 0.1369]], "relaxed_in": "r²SCAN+rVV10", "starting_structure": "a calculated one from the Materials Project"}, "ground_state": {"method": "r²SCAN+rVV10", "program": "dft", "energy_above_hull_meV_per_atom": 0, "magnetic_order": "none"}, "notes_on_the_results": {"notes": ["Every transition is moved up by 0.28 eV, which makes the least direct gap 1.09 eV, as in HSE06. That is also its band gap.", "The transition across r²SCAN+rVV10's least direct gap, at the zone-boundary point k = (0, 0, 1), is forbidden or nearly so: its Kane energy 2|p|²/m is under 0.01 eV. The first transition at that point whose mean Kane energy is 1 eV or more lies 0.20 eV higher.", "Up to 8 eV, the mean ε₂, smoothed, has peaks of 24 at 1.7 eV, 9.1 at 3.4 eV, 6.9 at 4.3 eV and 6.7 at 6.0 eV.", "Light of 589 nm lies above the direct gap, so the index there is the real part of a complex one, which we haven't tested and which can change fast with the wavelength. The mean index doesn't rise from 656 nm to 486, where it is 2.99 and 2.45, so it has no Abbe number.", "Sunlight (AM1.5G) offers 44.4 mA/cm² above the band gap of 1.09 eV, of which a film 500 nm thick on a mirror, with no reflection at its front, absorbs 36.8. With only the radiative loss of a perfect absorber with that gap, a film's efficiency would be 26.8%.", "Spin–orbit coupling, which is left out, narrows the least direct gap by 0.06 eV, and may move the onsets by as much.", "The remaining notes are on the crystal's structure and ground state.", "The crystal's relaxation began in space group I4cm with 16 atoms in the primitive cell, and ended within 0.03 Å of the higher symmetry of space group I4/mcm."]}, "run_times": {"this_property": ["HSE06 single point with band energies (16 atoms, 3×3×3 k-mesh, bands at 7 k-points): 79 s on 16 vCPUs (AMD EPYC).", "r²SCAN+rVV10 single point with independent-particle optics, 2 runs (16 atoms, 75 k-points): 92 s (1 k-point for the optics, 28 empty bands) and 15 min (99 empty bands) on 4 vCPUs (AMD EPYC).", "Together these used 89 vCPU-minutes."]}}